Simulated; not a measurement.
{"formula": "C10H14Br2Ru", "space_group": "P-1", "property": "spin–orbit splittings at the band edges", "method": {"name": "r²SCAN with spin–orbit coupling", "program": "dft", "known_error": "In our tests on 11 semiconductors with no atom heavier than tellurium, r²SCAN's split-off energies were typically 5% under the measured ones (in Carrier and Wei, arXiv:cond-mat/0403409), while its gaps are usually too narrow, and its spin splittings have had only one test against measurement (Sakano et al., arXiv:1205.3005)."}, "notes": ["The bands, and so the gap, were made self-consistent with spin–orbit coupling, with no atom moved.", "The crystal has an inversion, which with time reversal keeps every level twofold, so no band's spins are split.", "Coordinates of k are in the reciprocal axes of the conventional cell.", "The remaining notes are on the crystal's structure and ground state.", "In a crystal of molecules, the gap in r²SCAN+rVV10 was typically 35 to 45% narrower than by G₀W₀ in our tests."], "caution": "The crystal's structure or ground state is in some doubt; see the notes after the results.", "values": {"r²SCAN_gap_without_the_coupling_eV": 2.37, "r²SCAN_gap_with_the_coupling_eV": 2.32, "valence_top_at": "zone-boundary point k = (0, 0.5, 0)", "conduction_bottom_at": "zone-boundary point k = (0.5, 0, 0.5)", "valence_spin_splitting_meV": 0, "valence_spin_splitting_coefficient_α_eV_Å": 0, "conduction_spin_splitting_meV": 0, "conduction_spin_splitting_coefficient_α_eV_Å": 0}, "structure": {"cell": {"a": 7.702, "b": 8.396, "c": 9.524, "alpha": 89.67, "beta": 75.18, "gamma": 68.75}, "sites": [["Ru", "2i", 0.1473, 0.48, 0.2976], ["C", "2i", 0.0362, 0.8604, 0.1679], ["C", "2i", 0.1854, 0.6893, 0.1744], ["C", "2i", 0.2179, 0.5483, 0.0772], ["C", "2i", 0.2669, 0.8118, 0.383], ["C", "2i", 0.2956, 0.6652, 0.2793], ["C", "2i", 0.3526, 0.3802, 0.0822], ["C", "2i", 0.3772, 0.2351, 0.9788], ["C", "2i", 0.4248, 0.4977, 0.2859], ["C", "2i", 0.4534, 0.3531, 0.1913], ["C", "2i", 0.4161, 0.8229, 0.7906], ["H", "2i", 0.05, 0.151, 0.9033], ["H", "2i", 0.0589, 0.0825, 0.7242], ["H", "2i", 0.1048, 0.9511, 0.1256], ["H", "2i", 0.1321, 0.5676, -0.0003], ["H", "2i", 0.1301, 0.8461, 0.4681], ["H", "2i", 0.3084, 0.2838, 0.8921], ["H", "2i", 0.3121, 0.1484, 0.0353], ["H", "2i", 0.2773, 0.8589, 0.8737], ["H", "2i", 0.2627, 0.9262, 0.3262], ["H", "2i", 0.3842, 0.778, 0.4354], ["H", "2i", 0.3867, 0.8274, 0.6845], ["H", "2i", 0.5308, 0.1612, 0.9292], ["H", "2i", 0.4985, 0.4753, 0.3713], ["H", "2i", 0.5213, 0.0818, 0.1982], ["Br", "2i", 0.0525, 0.6845, 0.752], ["Br", "2i", 0.1705, 0.3112, 0.5262]], "relaxed_in": "r²SCAN+rVV10", "starting_structure": "a measured one from the Crystallography Open Database"}, "ground_state": {"method": "r²SCAN+rVV10", "program": "dft", "energy_above_hull_meV_per_atom": 58, "magnetic_order": "none"}, "notes_on_the_results": {"notes": ["Without the coupling, neither edge is a threefold level that lies clear of the other bands, so no split-off energy is given.", "The remaining notes are on the crystal's structure and ground state.", "The crystal's relaxation moved far from the starting structure."]}, "run_times": {"this_property": ["r²SCAN single point, 2 runs (54 atoms): 4 s (18 k-points) and 15 s (80 k-points) on 16 vCPUs (AMD EPYC).", "r²SCAN single point with band energies, 3 runs (54 atoms, 18 k-points): from 9 s (bands at 38 k-points) to 23 s (bands at 107 k-points) on 16 vCPUs (AMD EPYC), summing to 43 s.", "r²SCAN+SOC single point with band energies (54 atoms, 18 k-points, with a search for the band edges over many further k-points): 32 s on 16 vCPUs (Intel Xeon).", "Together these used 25 vCPU-minutes."]}}